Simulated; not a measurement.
{"formula": "Sr2MnPt4Sb3", "space_group": "P-4m2", "property": "Mössbauer parameters", "of": {"nucleus": "121Sb"}, "method": {"name": "r²SCAN", "program": "dft", "known_error": "In our tests its isomer shifts missed 16 measured ones by 0.5 mm/s on average, and its quadrupole couplings missed 83 measured ones of various elements, three of them Sb's, by 10% in the median."}, "notes": ["The parameters are for atoms at rest. Velocities are for the γ ray of 37.13 keV. The coupling is eQVzz, for the ground level's tabulated quadrupole moment Q of −543 mb (Stone, IAEA, INDC(NDS)-0833, 2021). A site's number counts its element's sites in the structure's order.", "The hyperfine field rests on the calculated magnetic order, leaves out its orbital and dipolar parts, and isn't given as a value. At Sb in Pd₂MnSb it was 15% too large (Phys. Rev. C 13, OSTI 7362589).", "The isomer shift is against InSb, from the density at the nucleus by a straight line that is fitted to the measured shifts of 16 sites. In our tests that line put InSb itself at +0.47 mm/s, and not at zero. How well it ranks similar crystals hasn't been tested.", "Spin–orbit coupling is left out, which can move the gradients at and beside Pt and Sb. In our tests it moved some heavy elements' by next to nothing, and Bi's in Bi₂Se₃ by over half.", "The gradients are those of the magnetic state, whose order, uneven filling of the orbitals or slight distortion can give a site a gradient or an asymmetry that the structure's symmetry forbids.", "The remaining notes are on the crystal's structure and ground state.", "r²SCAN can give a metal moments that are too large, or that the real one lacks, and can choose the wrong order."], "caution": "Some of these results are doubtful; see the notes after them.", "values": {"sites": {"Sb1": {"isomer_shift_mm_per_s": 2.03, "quadrupole_coupling_mm_per_s": 0.71, "Vzz_1e21_V_per_m2": -1.62, "asymmetry": 0, "Vzz_axis": "along c", "contact_hyperfine_field_T": null}, "Sb2": {"isomer_shift_mm_per_s": 1.66, "quadrupole_coupling_mm_per_s": 0.19, "contact_hyperfine_field_T": null}}, "mean_isomer_shift_mm_per_s": 1.78}, "structure": {"cell": {"a": 4.604, "c": 10.613}, "sites": [["Sr", "2g", 0, 0.5, 0.2549], ["Mn", "1a", 0, 0, 0], ["Pt", "1c", 0.5, 0.5, 0.5], ["Pt", "1d", 0, 0, 0.5], ["Pt", "2g", 0, 0.5, 0.8778], ["Sb", "1b", 0.5, 0.5, 0], ["Sb", "2g", 0, 0.5, 0.6299]], "relaxed_in": "r²SCAN", "starting_structure": "a calculated one from the Alexandria database"}, "ground_state": {"method": "r²SCAN", "program": "dft", "energy_above_hull_meV_per_atom": 44, "magnetic_order": "antiferromagnetic"}, "notes_on_the_results": {"notes": ["At Sb1, a coarser mesh of k-points changes the quadrupole coupling by 0.06 mm/s.", "At Sb1 the calculation gives a contact hyperfine field of zero.", "At Sb2, a coarser mesh of k-points changes the quadrupole coupling by 0.07 mm/s.", "So its gradient, in 10²¹ V/m², isn't given as a value: Vzz = −0.43 at right angles to c and η = 0.29.", "At Sb2 the calculation gives a contact hyperfine field of zero.", "By Löwdin's projections, Sb1's valence shell holds 1.54 s and 3.67 p electrons, of which the p orbital along the axis of Vzz holds 1.20 electrons, and the two across it 1.24 each on average; Sb2's valence shell holds 1.52 s and 3.47 p electrons, of which the p orbital along the axis of Vzz holds 1.17 electrons, and the two across it 1.15 each on average. These counts move charge from anions to cations, so they compare only between sites with like neighbours, and to about 0.03 electron. In our tests an imbalance of under 0.2 electron followed the gradient poorly. In a few test crystals an s electron was worth about −19 mm/s of shift, and a p electron +1."]}, "run_times": {"this_property": ["r²SCAN single point with electric field gradients, 2 runs (20 atoms, spin-polarised): 42 s (192 k-points) and 83 s (392 k-points) on 16 vCPUs (AMD EPYC).", "r²SCAN single point (20 atoms, 192 k-points, spin-polarised): 57 s on 16 vCPUs (AMD EPYC).", "Together these used 49 vCPU-minutes."]}}